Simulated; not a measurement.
{"formula": "Na3VOS3", "space_group": "Pnma", "property": "spin–orbit splittings at the band edges", "method": {"name": "r²SCAN with spin–orbit coupling", "program": "dft", "known_error": "In our tests on 11 semiconductors with no atom heavier than tellurium, r²SCAN's split-off energies were typically 5% under the measured ones (in Carrier and Wei, arXiv:cond-mat/0403409), while its gaps are usually too narrow, and its spin splittings have had only one test against measurement (Sakano et al., arXiv:1205.3005)."}, "notes": ["The bands, and so the gap, were made self-consistent with spin–orbit coupling, with no atom moved.", "The crystal has an inversion, which with time reversal keeps every level twofold, so no band's spins are split.", "Coordinates of k are in the reciprocal axes of the conventional cell.", "The remaining notes are on the crystal's structure and ground state.", "In our tests on thirteen oxides of pentavalent V, the gap in r²SCAN was from 13% narrower than the measured one to 30% wider, and more often wider."], "structure": {"cell": {"a": 5.881, "b": 9.645, "c": 11.858}, "sites": [["Na", "4c", 0.2369, 0.25, 0.1314], ["Na", "8d", 0.2516, 0.0439, 0.8706], ["V", "4c", 0.1544, 0.25, 0.5467], ["O", "4c", 0.3731, 0.25, 0.9483], ["S", "4c", 0.25, 0.25, 0.3687], ["S", "8d", 0.2302, 0.5601, 0.1256]], "relaxed_in": "r²SCAN", "starting_structure": "a measured one from the Crystallography Open Database"}, "values": {"r²SCAN_gap_without_the_coupling_eV": 2.12, "r²SCAN_gap_with_the_coupling_eV": 2.12, "valence_top_at": "Γ", "conduction_bottom_at": "zone-boundary point k = (0.5, 0, 0)", "valence_spin_splitting_meV": 0, "valence_spin_splitting_coefficient_α_eV_Å": 0, "conduction_spin_splitting_meV": 0, "conduction_spin_splitting_coefficient_α_eV_Å": 0}, "ground_state": {"method": "r²SCAN", "program": "dft", "energy_above_hull_meV_per_atom": 0, "magnetic_order": "none"}, "notes_on_the_results": {"notes": ["Without the coupling, neither edge is a threefold level that lies clear of the other bands, so no split-off energy is given."]}, "run_times": {"this_property": ["r²SCAN+SOC single point with band energies (32 atoms, 16 k-points, with a search for the band edges over many further k-points): 25 s on 16 vCPUs (AMD EPYC)."]}}